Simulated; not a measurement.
{"property": "how strain changes a point defect's energies", "host": "L1₂ Al3Sc", "formula": "Al3Sc", "defect": "In on a site of Al", "symbol": "In_Al", "method": "Plane-wave PAW DFT, in a supercell of 108 sites with 6×6×6 k-points, Methfessel–Paxton smearing of 0.2 eV and the defect's own symmetry, at 0 K and without vibrations, dispersion or spin–orbit coupling. It started on that site and was rattled and relaxed, and no other site was searched. PBEsol relaxed the atoms to 0.005 eV/Å without strain, and to 0.01 at each strain of the series. r²SCAN and RPBE each moved the atoms again, without strain. Each method has its own lattice and elastic constants, and its cutoff's middle is 390 eV in PBEsol, 450 eV in r²SCAN and 390 eV in RPBE. Each relaxed cell was searched for lower electronic states of that symmetry. A strained one starts from the unstrained structure and magnetic order, so another form may come lower under strain. Dipoles come from the stress less the perfect supercell's, averaged over the defect's own symmetry.", "known_error": "On about 4×4×4 k-points the main method (PBEsol, or RPBE in Fe, Co and Ni) missed 63 measured volumes of solutes and vacancies in elemental metals by just over 25% of their mean size on average, with every clear sign right, which narrowly fails a mark that was set beforehand. It was worst in iron and for both vacancies that were checked, whose contractions came out about twice the measured ones. No compound was checked. The series' departures from straight lines depend on the k-mesh, and are unsure.", "definitions": "Strain and stress are positive in tension. The conventional cell's a lies along x and its b in the plane of x and y, and tensors are listed as xx, yy, zz, yz, xz and xy. The elastic dipole is minus the formation energy's slope in the strain, with the atoms' chemical potentials fixed. The relaxation volume is that energy's slope in the pressure, where 1 Å³ is 6.24 meV/GPa. It's the crystal's change of volume at a fixed number of sites. An atom's listed neighbours are only its nearest, and may leave out bonds that are over about a tenth longer. Under biaxial strain the crystal is a film on the named plane with a free face, and under uniaxial stress a bar along the named direction with free sides, both by linear elasticity. Slopes are for the printed orientation under each equivalent plane or direction. The series takes at each sign the one that lowers the energy most, as if the defect could turn.", "notes": [], "host_crystal": {"space_group": "Pm-3m", "a_b_c_Å": {"PBEsol": [4.071, 4.071, 4.071], "r²SCAN": [4.086, 4.086, 4.086], "RPBE": [4.138, 4.138, 4.138]}, "volume_per_atom_Å3": {"PBEsol": 16.87, "r²SCAN": 17.06, "RPBE": 17.71}, "bulk_modulus_GPa": {"PBEsol": 92, "r²SCAN": 94, "RPBE": 83}, "elastic_constants_in_PBEsol_GPa": {"C11": 192, "C12": 42, "C44": 78}}, "structure_in_PBEsol": {"point_group_within_0.04_Å": "4/mmm", "in_words": "One In has 4 Sc at 2.92 Å and 8 Al at 2.93 Å, and lies on a site of Al, which in the perfect crystal has 12 neighbours at a mean 2.88 Å.", "nearest_atoms_Å": ["In 0.00 0.00 0.00", "Sc 0.00 -2.06 -2.06", "Sc 0.00 -2.06 2.06", "Sc 0.00 2.06 -2.06", "Sc 0.00 2.06 2.06", "Al 2.06 -2.08 0.00", "Al 2.06 0.00 -2.08", "Al 2.06 0.00 2.08", "Al -2.06 -2.08 0.00", "Al -2.06 0.00 -2.08", "Al 2.06 2.08 0.00", "Al -2.06 0.00 2.08", "Al -2.06 2.08 0.00"]}, "Bader_charges_and_volumes_in_PBEsol": "In -0.99 e and 24.2 Å³; the perfect host's Al -0.36 e and 18.4 Å³; the perfect host's Sc +1.09 e and 12.2 Å³", "elastic_dipole_eV": {"PBEsol": [3.2, 4.0, 4.0, 0.0, 0.0, 0.0], "r²SCAN": [3.5, 4.4, 4.4, 0.0, 0.0, 0.0], "RPBE": [3.5, 4.3, 4.3, 0.0, 0.0, 0.0]}, "relaxation_volume_Å3": {"PBEsol": 6.5, "r²SCAN": 6.9, "RPBE": 7.8}, "slopes_of_the_formation_energy": {"meV_per_%_of_biaxial_strain": {"(0 0 1), (0 1 0)": {"PBEsol": -54, "r²SCAN": -61, "RPBE": -59}, "(1 0 0)": {"PBEsol": -65, "r²SCAN": -73, "RPBE": -71}}, "meV_per_%_of_strain_under_uniaxial_stress": {"[1 0 0]": {"PBEsol": -18, "r²SCAN": -20, "RPBE": -20}, "[0 1 0], [0 0 1]": {"PBEsol": -27, "r²SCAN": -30, "RPBE": -29}}}, "agreement_of_the_methods": "Each of the defect's volumes and slopes has 3 methods. Of the 5 that aren't close to zero, they agree on every sign, and their range is a median 11% of the largest size.", "series_in_PBEsol": {"hydrostatic_pressure": {"volume_change_%": [-1.5, 0.0, 1.5], "pressure_GPa": [1.42, 0.0, -1.33], "defect": {"change_in_formation_energy_meV": [57, 0, -55], "mean_distance_from_In_to_its_4_nearest_Sc_Å": [2.9, 2.915, 2.929]}}, "biaxial_strain_on_(0 0 1)_unless_another_is_named": {"strain_%": [-2.0, -1.0, 0.0, 1.0, 2.0], "stress_GPa": [-4.75, -2.26, 0.0, 2.05, 3.88], "volume_change_per_unit_strain": 1.56, "defect": {"plane": ["(0 0 1)", "(0 0 1)", null, "(1 0 0)", "(1 0 0)"], "change_in_formation_energy_meV": [113, 55, 0, -64, -124], "mean_distance_from_In_to_its_4_nearest_Sc_Å": [2.898, 2.906, 2.915, 2.942, 2.971]}}, "uniaxial_stress_along_[1 0 0]_unless_another_is_named": {"strain_%": [-1.0, 0.0, 1.0], "stress_GPa": [-1.79, 0.0, 1.74], "volume_change_per_unit_strain": 0.64, "defect": {"direction": ["[1 0 0]", null, "[0 1 0]"], "change_in_formation_energy_meV": [18, 0, -26], "mean_distance_from_In_to_its_4_nearest_Sc_Å": [2.92, 2.915, 2.927]}}}, "run_times": ["PBEsol relaxation, in the DFT code (108 atoms): 31 s on 32 vCPUs (Intel Xeon).", "PBEsol relaxation and search for lower states of the perfect supercell, in the DFT code (108 atoms): 32 s on 32 vCPUs (AMD EPYC).", "PBEsol relaxation and search for lower states, in the DFT code (108 atoms): 200 s on 32 vCPUs (Intel Xeon).", "PBEsol relaxations and searches for lower states under strain of the perfect supercell, in the DFT code, 5 runs (108 atoms): 64 to 221 s each on 32 vCPUs (AMD EPYC).", "PBEsol relaxations and searches for lower states under strain, in the DFT code, 3 runs (108 atoms): 174 to 465 s each on 32 vCPUs (AMD EPYC, Intel Xeon).", "r²SCAN relaxation and search for lower states of the perfect supercell, in the DFT code (108 atoms): 53 s on 32 vCPUs (AMD EPYC).", "r²SCAN relaxation and search for lower states, in the DFT code (108 atoms): 350 s on 32 vCPUs (Intel Xeon).", "RPBE relaxation and search for lower states of the perfect supercell, in the DFT code (108 atoms): 46 s on 32 vCPUs (AMD EPYC).", "RPBE relaxation and search for lower states, in the DFT code (108 atoms): 103 s on 32 vCPUs (AMD EPYC)."]}